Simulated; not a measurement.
{"formula": "YInCl4", "space_group": "C2/c", "property": "band gap", "method": {"name": "HSE06, without phonons or spin–orbit coupling, but for the values that name the coupling", "program": "dft"}, "notes": ["Coordinates of k are in the reciprocal axes of the conventional cell."], "structure": {"cell": {"a": 15.948, "b": 6.421, "c": 7.082, "beta": 106.46}, "sites": [["Y", "4c", 0.25, 0.25, 0], ["In", "4e", 0, 0.2674, 0.25], ["Cl", "8f", 0.0962, 0.0941, 0.9604], ["Cl", "8f", 0.1906, 0.4141, 0.6417]], "relaxed_in": "r²SCAN+rVV10", "starting_structure": "a calculated one from the Alexandria database"}, "values": {"band_gap_eV": 4.12, "gap_type": "indirect", "valence_top_at": "Γ", "conduction_bottom_at": "zone-boundary point k = (0.5, 0.5, −0.5)", "least_direct_gap_eV": 4.21, "least_direct_gap_at": "Γ", "band_gap_with_spin_orbit_eV": 4.11}, "ground_state": {"method": "r²SCAN+rVV10", "program": "dft", "energy_above_hull_meV_per_atom": 25, "band_gap_eV": 3.5, "magnetic_order": "none"}, "notes_on_the_results": {"notes": ["The gap with spin–orbit coupling is HSE06's, less the 0.01 eV that the coupling takes from the gap in r²SCAN on this structure."], "on_the_method": {"known_error": "In our tests on ten ionic halides to which it gave 4 to 6 eV, HSE06 was 1.1 to 2.6 eV narrower than the measured band gap."}}, "run_times": {"this_property": ["HSE06 single point with band energies (12 atoms, 15 k-points, bands at 6 k-points): 7 s on 16 vCPUs (AMD EPYC).", "r²SCAN single point, 2 runs (12 atoms): 12 s (36 k-points) and 23 s (120 k-points) on 4 vCPUs (Intel Xeon).", "r²SCAN single point with band energies (12 atoms, 36 k-points, bands at 85 k-points): 6 s on 16 vCPUs (AMD EPYC).", "r²SCAN single point with band energies (12 atoms, 36 k-points, bands at 27 k-points): 24 s on 4 vCPUs (Intel Xeon).", "r²SCAN+SOC single point with band energies (12 atoms, 36 k-points, with a search for the band edges over many further k-points): 21 s on 16 vCPUs (Intel Xeon).", "Together these used 13 vCPU-minutes.", "Of these, the runs added for a study of the band edges with spin–orbit coupling (methods run: r²SCAN, r²SCAN+SOC) used 11 vCPU-minutes.", "A calculation may also rest on runs that weren't added for it."]}}